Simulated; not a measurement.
{"formula": "Pd3InSn2", "space_group": "Cmcm", "property": "optical response and colour of a metal", "method": {"name": "r²SCAN", "program": "dft", "known_error": "In our tests on 21 metals, its reflectance near 633 nm missed the measured one by 4 percentage points in the median, but by 19 to 28 in copper, TiN and AuAl₂, and in an earlier test by 38 in VN."}, "notes": ["The spectrum is that of independent particles, without local fields or spin–orbit coupling. The free electrons' damping isn't calculated, but taken as 0.1 eV. The transitions between bands are smeared by 0.1 eV, and their lifetimes, which would smooth peaks and dips, are left out.", "The lowest plasmon is taken as the first energy at which ε₁ rises through zero with an ε₂ under 2, or under 5 if that zero is sharp. The strongest peak of energy loss can lie far higher. Over 8 eV ε₁ often grazes zero, so the plasmon can be many eV wide, and another zero could have counted. Its energy hasn't been tested against measurement."], "values": {"unscreened_plasma_energy_of_free_electrons_eV": 6.49, "least_unscreened_plasma_energy_over_polarisations_eV": 5.35, "polarisation_of_plasmon_and_onset": "along b", "lowest_plasmon_eV": 9.64, "interband_onset_eV": null, "reflectance_percent": {"450 nm": 59, "550 nm": 59, "633 nm": 62, "650 nm": 63}, "permittivity_at_633_nm": {"ε1": -8.3, "ε2": 8.5}, "interband_ε2": {"0.5 eV": 72, "0.75 eV": 44, "1 eV": 26, "1.25 eV": 13, "1.5 eV": 8.6, "2 eV": 8.0, "3 eV": 9.0, "5 eV": 5.9}, "plasmonic_quality_−ε1/ε2_at_633_nm": 0.97, "colour_CIELAB": {"L*": 82, "a*": 1, "b*": 1, "C*": 1}, "sunlight_absorbed_by_an_opaque_piece_percent": 29, "daylight_through_a_10_nm_film_percent": 31, "width_of_hyperbolic_range_eV": 0.17, "absorption_of_a_small_sphere_in_water_um2_per_um3": {"400 to 700 nm": 19, "700 to 1350 nm": 5.9}, "mean_interband_ε2_from_800_to_2500_nm": 29}, "structure": {"cell": {"a": 12.248, "b": 7.084, "c": 5.571}, "sites": [["Pd", "4a", 0, 0, 0], ["Pd", "8e", 0.3298, 0, 0], ["In", "4c", 0, 0.3379, 0.25], ["Sn", "8g", 0.1647, 0.8307, 0.25]], "relaxed_in": "r²SCAN", "starting_structure": "a calculated one from the Alexandria database"}, "ground_state": {"method": "r²SCAN", "program": "dft", "energy_above_hull_meV_per_atom": 31, "magnetic_order": "none"}, "notes_on_the_results": {"notes": ["A reflectance is a flat surface's at normal incidence, and the colour is that of its mirror reflection in daylight. They and ε are means over polarisations. The film is free-standing, and the sunlight is AM1.5G. The sphere is far smaller than the wavelength, and a value for a range is a mean over photon energy.", "The crystal is so anisotropic that the film is calculated from the whole tensor of ε, and not from its mean. The film's value is the daylight that passes through flat grains which are much wider than the wavelength, averaged over all their orientations, for unpolarised light that falls face on. A single crystal 10 nm thick would pass 28 to 35%, depending on its orientation. A film whose grains are far smaller than its thickness would pass 32%, by Bruggeman's effective medium. We haven't tested either model of the grains against a measured film, and grains of a size between them can give a value outside both.", "The free electrons' plasma energy is 6.49 eV (6.9 along a, 7.1 along b and 5.4 along c). The plasmon is given for light polarised along b, where the crystal conducts best. With the transitions between bands, the lowest plasmon lies at 9.64 eV, where that polarisation's ε₁ rises through zero and ε₂, with the free electrons' part, is 1.9.", "Up to 8 eV, the mean ε₂ of the transitions between bands has a local peak of 12 at 2.6 eV. For light polarised along b, the ε₂ of the transitions between bands is already over 1 at 0.3 eV, the lowest energy that is looked at, so no onset is given. A clear window, in which it stays under 1 just above the plasmon, is looked for only where the plasmon lies under 5 eV.", "At 633 nm, by axis, ε is −16 + 9.7i along a, −15 + 9.0i along b and 5.9 + 7.0i along c. Depending on the polarisation, it reflects 79% along a, 78% along b and 30% along c, a contrast of 49 points.", "Between 0.5 and 5 eV, a small sphere of it in water absorbs with its most prominent peak at 1.52 eV, where its cross-section for each volume is 13 μm² per μm³ and ε is −3.2 + 4.6i for the polarisation that absorbs most. By 5 eV that cross-section has risen further, to 88. The sphere's plasmon needs ε₁ near −3.5 and a small ε₂.", "From 2.05 eV to 2.22 eV the crystal is hyperbolic: ε₁ is negative for one polarisation and positive for another, and in both larger in size than ε₂. The loss matters least at 2.12 eV, where ε is −12 + 9.4i along a, −12 + 10i along b and 8.9 + 8.2i along c. Its lower end is set by the positive ε₁, and just beyond it ε is 7.2 + 7.3i along c. Its upper end is set by the positive ε₁, and just beyond it ε is 11 + 11i along c."]}, "run_times": {"this_property": ["r²SCAN single point with independent-particle optics (12 atoms, 252 k-points, 63-point k-mesh for the optics, 198 bands, k·p interpolation between the k-points): 2.6 min on 4 vCPUs (AMD EPYC)."]}}